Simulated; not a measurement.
{"formula": "Cu2O", "space_group": "Pn-3m", "property": "a dopant's or impurity's charge states, levels and formation energy", "of": {"defect": "Ti on Cu's site"}, "series": ["Guests on Cu's site in Cu2O (Pn-3m)", "Ti on Cu's site in different crystals"], "results": {"r²SCAN": {"method": {"name": "r²SCAN supercell at one k-point, searched from several starting structures in PBEsol, corrected for its size, and set against HSE06's band edges, with the energies of the states that are stable or nearly so from a larger supercell of 120 atoms", "program": "VASP 6.6.1 for the supercells and the alignment of the band edges, and our DFT code for the host's permittivities, gap in HSE06 and competing phases, with our own scripts for the search, the relaxations and the size correction", "known_error": "As it's run here, against 45 measured levels of 3d metals on a site (19 in Si or Ge), this method was 0.21 eV off on average, or 17% of the gap (101% at worst), and mostly too high, where guessing mid-gap is 24% off. Any that it didn't find in the gap (8) count as at its edge. That missed our pass mark, since it often mistook the change from one guest to another. As it's run here, 30 levels of 3d metals were 0.19 eV from measured ones on average, or 22% of their mean depth, and mostly too high. Any that it didn't find in the gap (1) count as at its edge. The tests of the method as it's run here weren't blind: the calculation, and our rules for which values count, were refined after results on those cases had been seen, though nothing was fitted to them. With earlier builds and no larger supercell, a blind test passed our mark on 28 levels of Ti to Cu, nearly all in tetrahedral semiconductors, whose depths were 0.18 eV from measured ones on average (21% of the mean depth), though both in gaps of over 3.5 eV were 0.8 eV too high. Formation energies were checked only for 8 interstitial 3d metals in Si, and were 0.43 eV (16%) from measured ones on average, and mostly too low.", "formation_energies": "They are VASP's, all raised by 0.06 eV, which is our DFT code's difference from it on single points at a charge of +1, each with its own elements. That is because VASP's PAW files here are lighter."}, "values": {"host_band_gap_in_HSE06_eV": 2.03, "stable_charges": [2, 1, 0], "further_charges_may_be_stable": true, "transition_levels": [{"charges": "+2/+1", "above_valence_band_eV": 0.84, "below_conduction_band_eV": 1.2}, {"charges": "+1/0", "above_valence_band_eV": 1.16, "below_conduction_band_eV": 0.87}], "formation_energy_with_fermi_level_at_valence_band_top_eV": {"+3": 3.76, "+2": 3.73, "+1": 4.56, "0": 5.73}, "formation_energy_with_fermi_level_in_mid_gap_eV": null, "growth_for_these_energies": {"favours_the_defect": "most", "chemical_potentials_from_elements_at_0_K_eV": {"Ti": -6.86, "Cu": 0.0}, "in_equilibrium_with": ["the phases into which the crystal would decompose, in its place", "elemental Cu", "solid CuO from the Materials Project", "solid TiO₂ from the Materials Project"]}, "unpaired_electrons": {"+2": 1, "+1": null, "0": 1}, "capture_of_a_carrier": {"charge_before": 0, "captures": "hole", "zero_phonon_line_eV": 1.16, "relaxation_energy_eV": 0.53, "mean_phonon_energy_meV": null, "huang_rhys_factor": null, "classical_barrier_to_nonradiative_capture_eV": null, "emission_peak_if_radiative_eV": 0.63, "emission_width_at_300_K_eV": null}}, "bader_charges": {"method": "Bader's partition of r²SCAN's density in our DFT code, on VASP's structures and spins, in units of e. They are usually much smaller than formal charges.", "by_the_cell's_charge": {"+2": {"guest": 1.72, "atom_that_it_replaces": 0.57, "nearest_neighbours": [{"element": "O", "count": 3, "mean_charge": -1.19, "in_the_perfect_crystal": -1.15}]}, "+1": {"guest": 1.65, "atom_that_it_replaces": 0.57, "nearest_neighbours": [{"element": "O", "count": 3, "mean_charge": -1.19, "in_the_perfect_crystal": -1.15}]}, "0": {"guest": 1.64, "atom_that_it_replaces": 0.57, "nearest_neighbours": [{"element": "O", "count": 2, "mean_charge": -1.17, "in_the_perfect_crystal": -1.15}]}}}, "second_code": {"method": "Our DFT code repeated the stable states in r²SCAN as single points on VASP's structures and spins, with its own PAW files and its own energies of the elements. It then searched each for a lower electronic state, with the spin free and the atoms held. The structures, the band edges, any change in a larger supercell and any hydrogen-like estimate are taken from the first calculation, so those aren't checked.", "levels_above_valence_band": {"(+2/+1)": {"VASP_eV": 0.84, "dft_eV": 0.87, "difference_as_percent_of_the_gap": 1.7}, "(+1/0)": {"VASP_eV": 1.16, "dft_eV": 1.16, "difference_as_percent_of_the_gap": 0.0}}, "search_by_charge": {"+2": "It found no state more than 0.05 eV lower.", "+1": "It found no state more than 0.05 eV lower.", "0": "It found no state more than 0.05 eV lower."}}, "g0w0": {"method": "Our DFT code ran G₀W₀ from r²SCAN, without spin–orbit coupling, on the host's own cell, with a k-mesh of 4×4×4, and on the defect's closed shells, with the supercell's 54 sites and one k-point. A closed shell's quasiparticle gives the level with the atoms held, and our own code corrects that for the cell's size, taking its charge as a point. VASP's energy of the relaxation that follows is added where an electron leaves, and subtracted where one arrives. A level that takes several electrons at once is the mean of its steps. These levels weren't converged in the cell's size or checked against measurements, and a d or f level can depend strongly on the functional from which G₀W₀ starts.", "host's_gap_eV": 1.7, "levels": {"(+2/+1)": {"r²SCAN's_level_as_percent_of_HSE06's_gap": 41, "doubt": "Our DFT code warned of this quasiparticle, or it mixes several of r²SCAN's orbitals.", "G₀W₀'s_level_above_its_valence_band_eV": 0.53, "as_percent_of_its_gap": 31, "steps": [{"from_charge": 1, "to_charge": 2, "G₀W₀'s_level_with_the_atoms_held_eV": 0.53, "r²SCAN's_relaxation_energy_eV": 0.13, "change_in_a_larger_supercell_eV": -0.13}]}}}}, "HSE06": {"method": {"name": "HSE06 supercell at one k-point, with the atoms relaxed from where r²SCAN left them after a search in PBEsol, and corrected for its size, with r²SCAN's changes of energy in a larger supercell of 120 atoms", "program": "Our DFT code, after the semilocal runs in VASP 6.6.1, with our own scripts for the search, the relaxations and the size correction", "known_error": "As it's run here, against 45 measured levels of 3d metals on a site (19 in Si or Ge), this method was 0.18 eV off on average, or 16% of the gap (101% at worst), where guessing mid-gap is 24% off. Any that it didn't find in the gap (7) count as at its edge. That missed our pass mark, since it often mistook the change from one guest to another. As it's run here, 30 levels of 3d metals were 0.18 eV from measured ones on average, or 21% of their mean depth. Any that it didn't find in the gap (5) count as at its edge. The tests of the method as it's run here weren't blind: the calculation, and our rules for which values count, were refined after results on those cases had been seen, though nothing was fitted to them."}, "values": {"host_band_gap_eV": 2.03, "stable_charges": [2, 1, 0], "further_charges_may_be_stable": true, "transition_levels": [{"charges": "+2/+1", "above_valence_band_eV": 0.47, "below_conduction_band_eV": 1.56}, {"charges": "+1/0", "above_valence_band_eV": 1.66, "below_conduction_band_eV": 0.37}], "capture_of_a_carrier": {"charge_before": 2, "captures": "electron", "zero_phonon_line_eV": 1.56, "relaxation_energy_eV": 0.34, "mean_phonon_energy_meV": null, "huang_rhys_factor": null, "classical_barrier_to_nonradiative_capture_eV": null, "emission_peak_if_radiative_eV": 1.22, "emission_width_at_300_K_eV": null}}}, "DD-RSH-CAM": {"method": {"name": "DD-RSH-CAM supercell at one k-point, with the atoms relaxed from where r²SCAN left them after a search in PBEsol, and also from where the other hybrid did, and corrected for its size, with r²SCAN's changes of energy in a larger supercell of 120 atoms", "program": "Our DFT code, after the semilocal runs in VASP 6.6.1, with our own scripts for the search, the relaxations and the size correction", "known_error": "As it's run here, against 42 measured levels of 3d metals on a site (19 in Si or Ge), this method was 0.23 eV off on average, or 19% of the gap (89% at worst), where guessing mid-gap is 24% off. Any that it didn't find in the gap (7) count as at its edge. That missed our pass mark, since it often mistook the change from one guest to another. It gave no value for 3 more. As it's run here, 27 levels of 3d metals were 0.44 eV from measured ones on average, or 51% of their mean depth. We count that as a miss. Any that it didn't find in the gap (7) count as at its edge. It gave no value for 3 more, which may be the harder ones. The tests of the method as it's run here weren't blind: the calculation, and our rules for which values count, were refined after results on those cases had been seen, though nothing was fitted to them."}, "values": {"host_band_gap_eV": 2.34, "stable_charges": null, "transition_levels": [{"charges": "+2/+1", "above_valence_band_eV": null, "below_conduction_band_eV": null}, {"charges": "+1/0", "above_valence_band_eV": null, "below_conduction_band_eV": null}]}}}, "agreement": "The functionals r²SCAN and HSE06 agree that this defect can turn positive (a donor level), and that it is stable at a charge of +2, +1 and 0. A level counts here however deep it is, and needn't dope the crystal. Further charges may be stable in each. The defect has no settled list of charges in DD-RSH-CAM. Of the levels that can be compared, (+1/0) differs most: r²SCAN and HSE06 put it 57% and 82% of the way up their gaps, and differ by 25% of the gap. Levels that aren't settled in DD-RSH-CAM are left out of this comparison, and may differ more. These results aren't independent: the hybrids start from r²SCAN's structures and spins, or from each other's, and try no other charge, and r²SCAN takes HSE06's band edges. At a charge of +1 their spins differ, with a net moment of 0 μB in r²SCAN, 2 μB in HSE06 and 2 μB in DD-RSH-CAM.", "explaining_quantities": {"about": "These are for the first supercell, and the charges that came out stable, except those whose energy is only an estimate. Each functional relaxes from the last one's structure, and stops once it's predicted to gain under 8 meV more (16 in r²SCAN, after its first step), so distances may be a few hundredths of an Å off its own minimum, or still the last one's. One k-point can split bonds that should be equal, by as much as 6% for a soft centre in a narrow gap, and so a splitting of that size doesn't show a real distortion. A guest's move off its site may be false too. Orbitals are Kohn–Sham ones at the supercell's one k-point, which misses the band edges, and count from that functional's own valence-band top with no correction for the cell's charge, so they aren't transition levels. The nearest atoms needn't all be bonded.", "host_band_edges_on_r²SCAN's_structure_with_the_mean_potentials_aligned": {"r²SCAN": {"valence_band_top_eV": 0.0, "conduction_band_bottom_eV": 0.79}, "HSE06": {"valence_band_top_eV": -0.82, "conduction_band_bottom_eV": 1.21}}, "host_static_permittivity_in_r²SCAN_principal_values": [9.2, 9.2, 9.2], "r²SCAN": {"moments_and_shares": "within VASP's atomic spheres", "nearest_atoms_of_the_replaced_atom_Å": {"O": [1.84, 1.84]}, "by_charge": {"+2": {"nearest_atoms_Å": {"O": [1.88, 1.9, 2.0]}, "guest_off_its_site_Å": 1.09, "largest_move_of_a_host_atom_Å": 0.55, "the_cell's_moment_μB": 1, "moment_on_the_guest_μB": 0.57, "highest_filled_orbital": {"eV": 0.04, "percent_on_the_guest": 32}, "lowest_empty_orbital": {"eV": 0.75, "percent_on_the_guest": 14}}, "+1": {"is_settled": false, "nearest_atoms_Å": {"O": [1.87, 1.9, 1.98]}, "guest_off_its_site_Å": 1.09, "largest_move_of_a_host_atom_Å": 0.61, "the_cell's_moment_μB": 0, "highest_filled_orbital": {"eV": 0.51, "percent_on_the_guest": 27}, "lowest_empty_orbital": {"eV": 1.04, "percent_on_the_guest": 17}}, "0": {"nearest_atoms_Å": {"O": [1.78, 1.96]}, "guest_off_its_site_Å": 0.65, "largest_move_of_a_host_atom_Å": 1.3, "the_cell's_moment_μB": 1, "moment_on_the_guest_μB": 0.57, "highest_filled_orbital": {"eV": 0.16, "percent_on_the_guest": 35}, "lowest_empty_orbital": {"eV": 0.76, "percent_on_the_guest": 18}}}}, "HSE06": {"moments_and_shares": "Hirshfeld's and Voronoi's, in our DFT code", "nearest_atoms_of_the_replaced_atom_Å": {"O": [1.84, 1.84]}, "by_charge": {"+2": {"nearest_atoms_Å": {"O": [1.86, 1.88, 2.0]}, "guest_off_its_site_Å": 1.05, "largest_move_of_a_host_atom_Å": 0.49, "the_cell's_moment_μB": 1, "moment_on_the_guest_μB": 0.7, "highest_filled_orbital": {"eV": -0.08, "percent_on_the_guest": 23}, "lowest_empty_orbital": {"eV": 1.86, "percent_on_the_guest": 19}}, "+1": {"nearest_atoms_Å": {"O": [1.89, 1.9]}, "guest_off_its_site_Å": 0.04, "largest_move_of_a_host_atom_Å": 0.09, "the_cell's_moment_μB": 2, "moment_on_the_guest_μB": 1.32, "highest_filled_orbital": {"eV": 0.7, "percent_on_the_guest": 38}, "lowest_empty_orbital": {"eV": 1.91, "percent_on_the_guest": 53}}, "0": {"nearest_atoms_Å": {"O": [1.75, 1.96]}, "guest_off_its_site_Å": 0.56, "largest_move_of_a_host_atom_Å": 1.24, "the_cell's_moment_μB": 1, "moment_on_the_guest_μB": 0.8, "highest_filled_orbital": {"eV": 0.37, "percent_on_the_guest": 9}, "lowest_empty_orbital": {"eV": 1.98, "percent_on_the_guest": 15}}}}, "DD-RSH-CAM": {"moments_and_shares": "Hirshfeld's and Voronoi's, in our DFT code", "nearest_atoms_of_the_replaced_atom_Å": {"O": [1.84, 1.84]}, "by_charge": {"+2": {"is_settled": false, "nearest_atoms_Å": {"O": [1.84, 1.86, 1.94]}, "guest_off_its_site_Å": 1.02, "largest_move_of_a_host_atom_Å": 0.56, "the_cell's_moment_μB": 1, "moment_on_the_guest_μB": 0.67, "highest_filled_orbital": {"eV": 0.92, "percent_on_the_guest": 1}, "lowest_empty_orbital": {"eV": 3.02, "percent_on_the_guest": 13}}, "+1": {"is_settled": false, "nearest_atoms_Å": {"O": [1.89, 1.89]}, "guest_off_its_site_Å": 0.01, "largest_move_of_a_host_atom_Å": 0.07, "the_cell's_moment_μB": 2, "moment_on_the_guest_μB": 0.99, "highest_filled_orbital": {"eV": 0.97, "percent_on_the_guest": 30}, "lowest_empty_orbital": {"eV": 3.01, "percent_on_the_guest": 52}}}}}, "structure": {"host": {"relaxed_in": "r²SCAN", "relaxed_by": "our DFT code", "origin_choice": 2, "cell": {"a": 4.247}, "sites": [["Cu", "4b", 0, 0, 0], ["O", "2a", 0.25, 0.25, 0.25]], "starting_structure": "a measured one from the Crystallography Open Database"}, "defect_in_r²SCAN": {"supercell_vectors_Å": [[0.0, -4.247, -8.493], [-8.493, 0.0, 4.247], [-4.247, 8.493, 0.0]], "the_16_nearest_atoms_from_the_guest_by_charge_Å": {"+2": [["O", 1.31, 1.35, 0.03], ["O", -0.6, -0.62, -1.69], ["O", -0.66, -0.56, 1.8], ["Cu", -2.26, 0.43, 1.27], ["Cu", 0.42, -2.19, 1.44], ["Cu", 2.49, 0.32, 1.09], ["Cu", 0.36, 2.55, 1.12], ["Cu", -1.92, -1.8, -1.05], ["Cu", 2.43, -1.82, -0.93], ["Cu", 0.26, 0.4, 3.16], ["Cu", -1.91, 2.49, -0.96], ["O", 1.41, -3.0, 0.06], ["Cu", -1.65, 0.38, -2.89], ["Cu", 0.32, -1.73, -2.91], ["O", -3.14, 1.46, -0.02], ["Cu", 2.34, 2.52, -0.99]], "+1, not settled": [["O", 1.39, 1.25, -0.01], ["O", -0.53, -0.71, -1.69], ["O", -0.53, -0.7, 1.77], ["Cu", 0.67, -2.16, 1.31], ["Cu", 2.5, 0.05, 0.99], ["Cu", -2.3, 0.27, 1.37], ["Cu", 0.46, 2.47, 1.09], ["Cu", -1.87, -1.87, -1.07], ["Cu", -1.74, 2.4, -0.99], ["Cu", 0.35, 0.3, 3.13], ["O", -2.98, 1.35, -0.07], ["Cu", -1.56, 0.33, -2.86], ["Cu", 2.5, -2.01, -0.93], ["Cu", 0.38, -1.82, -2.89], ["Cu", 2.45, 2.4, -1.02], ["O", 1.58, -3.27, 0.09]], "0": [["O", 0.2, -1.76, -0.18], ["O", 1.25, 0.95, 1.17], ["Cu", -1.29, 0.3, -2.14], ["Cu", -2.64, -0.04, -0.07], ["Cu", 0.42, -1.49, -2.16], ["Cu", -1.49, -2.2, 0.54], ["Cu", -1.77, 2.39, 0.41], ["Cu", -1.75, 0.18, 2.49], ["Cu", 0.41, 2.42, -1.82], ["Cu", 2.49, 0.25, -1.77], ["Cu", 0.4, 2.1, 2.35], ["Cu", 2.39, 2.13, 0.29], ["Cu", 2.66, -2.03, 0.55], ["Cu", 2.47, 0.11, 2.32], ["Cu", 0.5, -2.02, 2.69], ["O", -2.83, 1.28, 1.47]]}}}, "notes": {"on all the methods": ["Charges from +3 to 0 were calculated, in a supercell of 54 atoms whose images lie 9.5 Å apart. There, at one mean-value k-point, away from Γ, VASP relaxed 64 defect structures with PBEsol, and then, with r²SCAN, the best at each charge that the defect held. A relaxation stops, often at its first step in the second functional, once it is predicted to gain under 4 meV more in the first or 8 meV in the second (16 after its first step), and that gain is counted. One that runs out of steps may have up to 50 meV left. The size correction (after Kumagai and Oba) uses a static permittivity of 9.2. Of the structures in PBEsol, 32 began from random distortions, at charges of +3, +2, +1 and 0, and one of these came to no usable end. Where PBEsol left other forms near the best there, the lowest few were relaxed in r²SCAN too. Last, two in PBEsol began from the best structure of a nearby charge. That stage, with its finds carried to nearby charges, lowered the first supercell's own state by 0.34 eV at 0. Since the first supercell's size can decide between close structures, two more of them, at charges of +1 and 0, were relaxed in r²SCAN in a larger one too. So was one that came of relaxing a winner's structure at a nearby charge in the first supercell, at a charge of +1. For the charge 0 such a structure lies 0.19 eV (9% of HSE06's gap) below the earlier choice there, and 0.03 eV above it in the first supercell. It takes that one's place in both cells. A structure that was replaced didn't go on to the hybrids, in which it could be the lower.", "Only the nearest neighbours are listed, so longer bonds may be left out.", "Every value leaves out spin–orbit coupling, which in r²SCAN narrows the host's gap by 0.09 eV (11%).", "The host was relaxed with its symmetry kept. On a coarser k-mesh that both codes took, VASP's gap with the supercell's PAW files differs from our DFT code's in HSE06 by +0.007 eV (+0.4%), and in DD-RSH-CAM by +0.018 eV (+0.8%).", "DD-RSH-CAM's share of exact exchange comes from the electronic permittivity in r²SCAN, and wasn't made self-consistent. Fitted to the screening in the random-phase approximation on r²SCAN's bands, its inverse range is 1.37 Å⁻¹.", "The search can still miss a lower structure. In 91 settled defects of a random sample, twelve further random starting structures at each charge that they held lowered the least energy at some Fermi level by over 0.1 eV in 11, in r²SCAN's first supercell. The median of those falls was 0.4 eV (17% of the gap), and the largest 1.9 eV. Counting unstable charges too, 27 of 424 states fell by over 0.1 eV. This record's values include no such further random structures.", "At a charge of 0, the stage with random starts replaced the search's earlier state, for a gain of under 0.5 eV. That earlier state may not have gone on to any larger supercell or hybrid, where it could be the lower. ", "To scale any error here, 0.1 eV is 4.9% of this crystal's gap in HSE06. The tests and other runs of ours that the methods' notes cite mostly used earlier builds of the programs."], "on r²SCAN": ["Aligned by the mean electrostatic potential, HSE06's valence-band top lies 0.82 eV below r²SCAN's, and its conduction-band bottom 0.42 eV above r²SCAN's, whose gap is 0.79 eV with the supercell's settings. Unless it is said below, a deep level stays put while those edges move, so its depth changes by that edge's shift.", "With r²SCAN, VASP also relaxed the states that are stable or nearly so in a larger supercell, of 120 atoms whose images lie 12.7 Å apart, and corrected them likewise. That changed their energies by +0.12 eV at +3, +0.05 eV at +2, −0.08 eV at +1 and −0.15 eV at 0. The results include those changes, while the structures and the relaxation that follows a capture are the first cell's. Any other charge takes the change of the nearest one that was repeated, or of that one's earlier structure where the larger cell chose another. Counting from the valence-band top, and with the structures that the larger cell chose, the first cell alone gave (+3/+2) at 0.03 eV; (+2/+1) at 0.97 eV; (+1/0) at 1.24 eV. A still larger cell might move (+2/+1) by up to as much again, either way.", "At a charge of +2, with one unpaired electron and 56% of the atoms' spin on one Ti, it has 3 O at 1.88 to 2.00 Å, where Cu had 2 O at 1.84 Å, and lies 1.1 Å off the site. At a charge of +1, it has 3 O at 1.87 to 1.98 Å, where Cu had 2 O at 1.84 Å, and lies 1.1 Å off the site. At a charge of 0, with one unpaired electron and 57% of the atoms' spin on one Ti, it has 2 O at 1.78 to 1.96 Å, where Cu had 2 O at 1.84 Å, and lies 0.6 Å off the site, and one O atom has moved 1.3 Å off its site.", "These energies put the crystal 34 meV per atom above its competing phases of other formulas, so it is taken as level with them, which narrows the chemical potentials' range or fixes them.", "At a charge of 0 the defect can capture a hole from the valence-band top, which frees 1.16 eV. The atoms then move, by 18.1 amu^½ Å in mass-weighted distance, and give 0.53 eV to phonons, so the emission peaks at 0.63 eV. Of that relaxation, 0.06 eV is the correction for the cell's size, mostly for the ions' polarisation beyond it. The motion and its forces are only those within the cell. Any error in HSE06's gap passes into these energies. So this capture's relaxation probably includes a step from one well to another, which one pair of parabolas doesn't describe, and no phonon energy, Huang–Rhys factor, barrier or width is given. The two charges' structures weren't found in matching places and orientations, and copies that are alike in the crystal can differ in energy in this supercell at its one k-point. So the final state was relaxed again from its copy nearest the initial structure, and ended 0.06 eV lower. The forces lead towards that copy, so the relaxation and distance above are to it. With the atoms held, the captured hole's level lies near its band as the supercell's own run has that, which needn't be at the edge from which these energies count. So it may be mixed with that band's states, which would weaken the forces, and the phonons' energy, the Huang–Rhys factor and any emission's width aren't settled. This isn't the light of a transition within Ti's own d or f shells, which wasn't calculated. In our tests of an earlier version of this method in GaN, emission peaks were 0.15 to 0.9 eV too low, or 4 to 26% of its gap.", "Where Ti has a partly filled d or f shell, its levels are less sure, since r²SCAN misplaces such a shell. The spin isn't settled, since in the first supercell, with two unpaired electrons the charge of +1 lies only about 0.12 eV higher than with none. The search stops at a charge of 0, though the defect may have room for more electrons. So a level may be missing, and the formation energy too high where the Fermi level is high. Runs beyond it were made, but some didn't settle or moved atoms too far out for this cell.", "These numbers aren't settled, and are only for information. In mid-gap the formation energy came out at 5.58 eV.", "O₂ is taken as no richer than at 1000 K and 1 bar, and all else is at 0 K.", "The size correction reaches 1.8 eV in the first supercell, so the energy at a charge of +3 is less sure.", "The chemical potentials rest on energies at 0 K in r²SCAN, by our DFT code, of the elements, the host and any competing phases, each relaxed within its symmetry and searched for lower magnetic states in small cells. Those phases were picked from lists of known and predicted crystals by earlier calculations and learned potentials' estimates, so one may have been missed. Unmeasured cells that seem to be only the host with a little of the guest weren't counted."], "on HSE06": ["Our DFT code then relaxed the perfect cell and five of the defect's structures in HSE06, on the same lattice. The perfect cell's atoms moved by up to 0.01 Å, which gained 0.01 eV, and the defect's structures were given the same moves beforehand. The valence-band top is the perfect cell's highest level, moved by HSE06's step from its k-point to the true top, and the gap of 2.0 eV is HSE06's by our DFT code.", "At each structure's end our DFT code searched for a lower electronic state, with the net spin free. The atoms were held in that search, so it can miss a state that is lower only once they have moved. For the states that count it found none more than 0.03 eV lower.", "With r²SCAN, VASP also relaxed the states that are stable or nearly so in a larger supercell, of 120 atoms whose images lie 12.7 Å apart, and corrected them likewise. That changed their energies by +0.12 eV at +3, +0.05 eV at +2, −0.08 eV at +1 and −0.15 eV at 0. HSE06 wasn't run in that cell, and its energies at those charges are given the same changes. A still larger cell might move a level by up to as much again, either way. Any other charge takes the change of the nearest one that was repeated, or of that one's earlier structure where the larger cell chose another.", "As the Fermi level rises through the gap, the defect's charge goes from +2 to +1, then 0. (+2/+1) lies 0.47 eV above the valence-band top and 1.56 eV below the conduction-band bottom. (+1/0) lies 1.66 eV above the valence-band top and 0.37 eV below the conduction-band bottom. No negative state was found to be stable in the gap.", "Counting from the valence-band top, the study from r²SCAN's energies, in the same gap, has (+2/+1) at 0.84 eV; (+1/0) at 1.16 eV.", "At a charge of +2, with one unpaired electron and 63% of the atoms' spin on one Ti, it has 3 O at 1.86 to 2.00 Å, where Cu had 2 O at 1.84 Å, and lies 1.0 Å off the site. At a charge of +1, with two unpaired electrons and 63% of the atoms' spin on one Ti, it has 2 O at 1.89 Å, where Cu had 2 O at 1.84 Å. At a charge of 0, with one unpaired electron and 71% of the atoms' spin on one Ti, it has 2 O at 1.75 to 1.96 Å, where Cu had 2 O at 1.84 Å, and lies 0.6 Å off the site, and one O atom has moved 1.2 Å off its site.", "The defect's own relaxation in HSE06 gained 0.09 eV at +3, 0.06 eV at +2, 0.03 eV at +1 and 0.18 eV at 0.", "At a charge of +2 the defect can capture an electron from the conduction-band bottom, which frees 1.56 eV. The atoms then move, by 10.9 amu^½ Å in mass-weighted distance, and give 0.34 eV to phonons, so the emission peaks at 1.22 eV. Any error in HSE06's gap passes into these energies. So this capture's relaxation may include a step from one well to another, which one pair of parabolas doesn't describe, and no phonon energy, Huang–Rhys factor, barrier or width is given. This isn't the light of a transition within Ti's own d or f shells, which wasn't calculated. This hybrid's light, as it's calculated here, wasn't checked against measurement.", "Where Ti has a partly filled d or f shell, its levels are less sure, since its starting structures and spins come from semilocal functionals, and a hybrid too can misplace such a shell. The search stops at a charge of 0, though the defect may have room for more electrons. So a level may be missing where the Fermi level is high. Runs beyond it were made, but some didn't settle or moved atoms too far out for this cell."], "on DD-RSH-CAM": ["Our DFT code then relaxed the perfect cell and six of the defect's structures in DD-RSH-CAM, on the same lattice. The perfect cell's atoms moved by up to 0.01 Å, which gained 0.01 eV, and the defect's structures were given the same moves beforehand. The valence-band top is the perfect cell's highest level, moved by DD-RSH-CAM's step from its k-point to the true top, and the gap of 2.3 eV is DD-RSH-CAM's by our DFT code. DD-RSH-CAM's share of exact exchange falls from 100% at short range to 12% at long range, which is the inverse of the crystal's electronic permittivity, and is half way between at 0.3 Å. In our tests DD-RSH-CAM gives Cu₂O its measured gap, but makes those of CuCl, CuBr and CuI 0.5 to 0.8 eV too wide.", "At each structure's end our DFT code searched for a lower electronic state, with the net spin held, since that search didn't finish in the perfect cell. The atoms were held in that search, so it can miss a state that is lower only once they have moved. For the states that count it found none more than 0.03 eV lower.", "At a charge of 0 the defect was also relaxed from the structure and spin that it has in HSE06, which gave no clearly lower state that it holds tightly.", "With r²SCAN, VASP also relaxed the states that are stable or nearly so in a larger supercell, of 120 atoms whose images lie 12.7 Å apart, and corrected them likewise. That changed their energies by +0.12 eV at +3, +0.05 eV at +2, −0.08 eV at +1 and −0.15 eV at 0. DD-RSH-CAM wasn't run in that cell, and its energies at those charges are given the same changes. A still larger cell might move a level by up to as much again, either way. Any other charge takes the change of the nearest one that was repeated, or of that one's earlier structure where the larger cell chose another.", "As the Fermi level rises through the gap, the defect's charge seems to go from +2 to +1, then 0. (+2/+1) isn't settled, and came out 1.15 eV above the valence-band top and 1.19 eV below the conduction-band bottom. (+1/0) isn't settled: at a charge of 0, a further electron may well be held like the one before it, but this method can't show by how much. It isn't known whether the defect can turn negative.", "Counting from the valence-band top, the study from r²SCAN's energies, in HSE06's gap of 2.0 eV, has (+2/+1) at 0.84 eV; (+1/0) at 1.16 eV. That puts (+2/+1) 1.20 eV and (+1/0) 0.87 eV below HSE06's conduction-band bottom.", "At a charge of +2, with one unpaired electron and 31% of the atoms' spin on one Ti and five Cu, it has 3 O at 1.84 to 1.94 Å, where Cu had 2 O at 1.84 Å, and lies 1.0 Å off the site. At a charge of +1, with two unpaired electrons, it has 2 O at 1.89 Å, where Cu had 2 O at 1.84 Å.", "The defect's own relaxation in DD-RSH-CAM gained 0.28 eV at +3, 0.20 eV at +2, 0.08 eV at +1 and 0.46 eV at 0.", "The following capture's numbers are only for information, and aren't settled, since its level isn't. At a charge of +2 the defect can capture an electron from the conduction-band bottom, which frees 1.19 eV. Its luminescence isn't settled, since a carrier has a wide orbital, which in so small a cell gains too much by exchange with itself, so these numbers are only for information. The atoms then move, by 11.5 amu^½ Å in mass-weighted distance, and give 0.98 eV to phonons, so the emission peaks at 0.21 eV. Of that relaxation, 0.02 eV is the correction for the cell's size, mostly for the ions' polarisation beyond it. The motion and its forces are only those within the cell. By the forces that set off that motion, the phonons' mean energy is 12 meV, and so the Huang–Rhys factor is 82. That makes the band 0.25 eV wide at half its height in the cold, and 0.54 eV at 300 K. The two states' parabolas cross 0.01 eV up, which is the classical barrier to capture without light. Any error in DD-RSH-CAM's gap passes into these energies.", "Where Ti has a partly filled d or f shell, its levels are less sure, since its starting structures and spins come from semilocal functionals, and a hybrid too can misplace such a shell. The search stops at a charge of 0, though the defect may have room for more electrons. So a level may be missing where the Fermi level is high. Runs beyond it were made, but some didn't settle or moved atoms too far out for this cell.", "These further numbers aren't settled. By DD-RSH-CAM's own states, at +3, +2, +1 and 0, (+1/0) lies 0.48 eV inside the conduction band."]}, "run_times": ["HSE06 single point, with a search for lower states, in our DFT code, 2 runs (54 atoms): 329 to 677 s each on 8 vCPUs (AMD EPYC).", "HSE06 relaxation, with a search for lower states, in our DFT code, 7 runs (54 atoms): 165 to 2,208 s each on 8 vCPUs (AMD EPYC, Intel Xeon).", "HSE06 band edges of the host in our DFT code (6 atoms): 7 s on 16 vCPUs (AMD EPYC).", "DD-RSH-CAM single point, with a search for lower states, in our DFT code, 2 runs (54 atoms): 2,139 to 4,654 s each on 8 vCPUs (AMD EPYC).", "DD-RSH-CAM relaxation, with a search for lower states, in our DFT code, 8 runs (54 atoms): 234 to 7,872 s each on 8 vCPUs (AMD EPYC, Intel Xeon).", "DD-RSH-CAM band edges of the host in our DFT code (6 atoms): 8 s on 16 vCPUs (AMD EPYC).", "HSE06 single point of a reference in our DFT code, 2 runs (1 to 2 atoms): 37 to 38 s each on 8 vCPUs (AMD EPYC).", "r²SCAN single point, with a search for lower states, in our DFT code, 4 runs (54 atoms): 66 to 105 s each on 8 vCPUs (AMD EPYC, Intel Xeon).", "r²SCAN single point of a reference in our DFT code, 2 runs (1 to 2 atoms): 4 to 6 s each on 8 vCPUs (AMD EPYC).", "G₀W₀ of the host in our DFT code (6 atoms): 28 s on 16 vCPUs (Intel Xeon).", "G₀W₀ of a doped supercell in our DFT code (54 atoms): 83 s on 16 vCPUs (Intel Xeon)."]}